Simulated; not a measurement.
{"formula": "NaGdGeO4", "space_group": "Pnma", "property": "orbital make-up of the electronic states", "method": {"name": "r²SCAN, with Löwdin's projections of the states", "program": "our DFT code", "known_error": "In our tests on 61 crystals, our DFT code and VASP agreed within 0.05 eV on a centre and 1 point on a share nine times in ten, but another choice of orbitals often changes a share by 10 to 60% of itself, and typically moves a centre by 0.1 eV, or by 0.3 for an early metal's d and 0.7 for a metal's p."}, "notes": ["Our DFT code projects the states on free atoms' orbitals, made orthogonal by Löwdin's method, and our own script averages over energy, so counts and shares are approximate.", "A shell's centre is the mean energy of the middle 80% of its filled states, over all its element's atoms, and its marks are the means around their 10% and 90% points. Its count includes its share of the bonds, so a formally empty shell has one too.", "What a shell has below the lowest energy that is counted, as in the 2s bands of N, O and F, is left out, so its count can be short.", "r²SCAN puts Gd's filled 4f states about 3 eV too high, and its empty ones too low.", "Energies are from the valence-band top, and states are counted down to −12 eV, or −17 for Ge 4s. A shell may have gaps between its marks, so its centre is a mean and needn't be a level. Weight in a distant band can pull a mark far out, and the centre too.", "The shares of the highest filled and the lowest empty state are means over any states that are degenerate with them. Those within 0.3 eV can differ, since a flatter band nearby can outweigh that state.", "The d shell of Gd is wide enough to take in part of the neighbours' states, so its weight in the filled states can be too high.", "These states are calculated without spin–orbit coupling, which would split Gd 4f.", "The remaining notes are on the crystal's structure and ground state.", "The gap in r²SCAN is typically 20 to 30% too narrow, by our tests.", "r²SCAN can choose the wrong magnetic order, or give one to a crystal that really has none."], "caution": "Some of these results are doubtful; see the notes after them.", "values": {"filled_shells": {"Gd 5d": {"electrons_per_atom": 1.1, "centre_eV": -2.21, "lower_mark_eV": -4.3, "upper_mark_eV": -0.7}, "Gd 4f": {"electrons_per_atom": 7.1, "centre_eV": -1.83, "lower_mark_eV": -2.2, "upper_mark_eV": -1.1}, "Ge 4s": {"electrons_per_atom": 0.6, "centre_eV": -6.06, "lower_mark_eV": -8.1, "upper_mark_eV": -5.7}, "Ge 4p": {"electrons_per_atom": 1.0, "centre_eV": -3.29, "lower_mark_eV": -3.7, "upper_mark_eV": -2.2}, "O 2p": {"electrons_per_atom": 5.0, "centre_eV": -1.6, "lower_mark_eV": -4.1, "upper_mark_eV": -0.3}}, "shares_within_0.3_eV_of_the_valence_band_top_percent": {"O 2p": 90, "Gd 4f": 6, "Gd 5d": 1, "the rest": 2}, "shares_within_0.3_eV_of_the_conduction_band_bottom_percent": {"O 2p": 9, "Ge 4s": 8, "Gd 4f": 7, "Gd 5d": 5, "Ge 4p": 1, "the rest": 71}, "shares_of_the_highest_filled_state_percent": {"O 2p": 98, "the rest": 1}, "shares_of_the_lowest_empty_state_percent": {"Ge 4s": 8, "O 2p": 7, "Gd 5d": 4, "Gd 4f": 4, "Ge 4p": 1, "the rest": 77}}, "structure": {"cell": {"a": 11.53, "b": 6.533, "c": 5.291}, "sites": [["Na", "4a", 0, 0, 0], ["Gd", "4c", 0.2218, 0.25, 0.4998], ["Ge", "4c", 0.4047, 0.25, 0.0596], ["O", "4c", 0.0452, 0.25, 0.3179], ["O", "4c", 0.3922, 0.25, 0.7337], ["O", "8d", 0.1707, 0.5442, 0.7099]], "relaxed_in": "r²SCAN", "starting_structure": "a calculated one from the Materials Project"}, "ground_state": {"method": "r²SCAN", "program": "our DFT code", "energy_above_hull_meV_per_atom": 0, "magnetic_order": "antiferromagnetic", "kind_of_order_is_decided_in_this_method": false}, "notes_on_the_results": {"notes": ["The rest of the states lies in shells that aren't named, such as most elements' outer s, or in no orbital, as between the atoms. At the conduction-band bottom it is so large that the named shells are a poor description. Most metals' empty p shells aren't projected on, so their neighbours' counts and shares take in part of that weight.", "The remaining notes are on the crystal's structure and ground state.", "The magnetic order is undecided, since the lowest states are too close to rank with confidence.", "The gap depends on the order: in r²SCAN and on the same k-points, another state, with a net moment of 3.5 μB per formula unit, has a gap that is 0.08 eV narrower."]}, "run_times": {"this_property": ["Our DFT code, r²SCAN single point with density of states (28 atoms, 60 k-points, 495-point k-mesh for the density of states, spin-polarised): 2.5 min on 16 vCPUs (AMD EPYC)."]}}